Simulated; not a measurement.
{"formula": "Cs3NbTe2S2", "space_group": "Fmm2", "property": "effective masses", "method": {"name": "r²SCAN+rVV10 without spin–orbit coupling or phonons, as the bare bands' conductivity masses, averaged over each edge's carriers at 300 K", "program": "The DFT code and BoltzTraP2 26.3.1", "known_error": "In our tests against HSE06 with spin–orbit coupling, r²SCAN's mean masses were 8% off for the electrons of 12 semiconductors and 13% off for the holes of nine, which were mostly too light."}, "notes": ["A carrier's mass is the harmonic mean over directions.", "The distance to the next band is the least at one k-point, among the states within 0.1 eV of the edge.", "Spin–orbit coupling on its heavy atoms can change the masses markedly.", "Values are capped at 50 mₑ. A heavier mass is only rough, and the interpolation's noise can make it far too light.", "Coordinates of k are in the reciprocal axes of the conventional cell.", "The remaining notes are on the crystal's structure and ground state.", "The gap in r²SCAN+rVV10 is typically 20 to 30% too narrow, by our tests.", "With spin–orbit coupling a gap in r²SCAN+rVV10 is usually too narrow, so it needn't be nearer the real one than the gap without."], "structure": {"cell": {"a": 11.641, "b": 12.878, "c": 9.029}, "sites": [["Cs", "4a", 0, 0, 0], ["Cs", "8b", 0.25, 0.25, 0.1105], ["Nb", "4a", 0, 0, 0.5251], ["Te", "8c", 0, 0.1716, 0.3611], ["S", "8d", 0.1567, 0, 0.6705]], "relaxed_in": "r²SCAN+rVV10", "starting_structure": "a calculated one, made by putting other elements into a structure from the Materials Project or the Crystallography Open Database and relaxing it with the learned potential PET-OMat"}, "values": {"electron_mass_mₑ": 1.1, "electron_masses_by_direction_mₑ": {"along b": 0.71, "along a": 1.4, "along c": 1.9}, "electron_density_of_states_mass_mₑ": 1.2, "effective_density_of_conduction_states_at_300_K_per_cm3": 3.3e+19, "conduction_bottom_at": "zone-boundary point k = (0, 0, 1)", "distance_to_the_next_conduction_band_eV": 0.16, "hole_mass_mₑ": 1.8, "hole_masses_by_direction_mₑ": {"along b": 1.0, "along c": 1.6, "along a": "over 50"}, "hole_density_of_states_mass_mₑ": 3.9, "effective_density_of_valence_states_at_300_K_per_cm3": 1.9e+20, "valence_top_at": "zone-boundary point k = (0, 1, 0)", "distance_to_the_next_valence_band_eV": 0.09}, "ground_state": {"method": "r²SCAN+rVV10", "program": "dft", "energy_above_hull_meV_per_atom": 47, "magnetic_order": "none"}, "notes_on_the_results": {"notes": ["The valence band comes within 0.02 eV of its top at the zone-boundary point k = (0, 0, 1) too.", "Holes, whose edge lies at the zone-boundary point k = (0, 1, 0): 1.02 mₑ along b, 1.56 along c and over 180 along a, with a harmonic mean of 1.85. Their band comes within 0.02 eV of that edge at the zone-boundary point k = (0, 0, 1), where the gap counts as direct. Their density-of-states mass, with all bands and valleys, is 3.87 mₑ. At the edge's own wavevector, the next band lies 0.19 eV lower. Among the states within 0.1 eV of the edge, that vertical distance falls to about 0.09 eV."]}, "run_times": {"this_property": ["r²SCAN+rVV10 single point with band energies (8 atoms, 3×3×3 k-mesh, bands at 42 k-points): 26 s on 4 vCPUs (Intel Xeon).", "r²SCAN+rVV10 single point with band energies, 4 runs (8 atoms, 3×3×3 k-mesh): from 8 s (bands at 204 k-points) to 15 s (bands at 320 k-points) on 16 vCPUs, summing to 51 s.", "BoltzTraP2, band interpolation and Boltzmann transport (8 atoms, 5 bands, 432 irreducible k-points): 4 s on 4 vCPUs (AMD EPYC).", "Together these used 16 vCPU-minutes."]}}